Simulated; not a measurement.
{"formula": "NbS2", "space_group": "R3m", "property": "electric field gradients and quadrupole couplings", "method": {"name": "r²SCAN+rVV10", "program": "dft", "known_error": "In our tests on 74 crystals, none a known magnet or with a U, 83 quadrupole couplings lay typically 10% from the measured ones, but small ones can be far off, and in four salts with nearly degenerate d orbitals Fe's Mössbauer splittings were mostly 1.6 to 3 times too large."}, "notes": ["The gradients are for atoms at rest. Vzz is the tensor's principal value of largest size. A coupling is the size of eQVzz/h, for the isotope's tabulated quadrupole moment Q (Stone, IAEA, INDC(NDS)-0833, 2021). A site's number counts its element's sites in the structure's order.", "The remaining notes are on the crystal's structure and ground state.", "r²SCAN+rVV10 can choose the wrong magnetic order, or give one to a crystal that really has none."], "caution": "The crystal's structure or ground state is in some doubt; see the notes after the results.", "structure": {"cell": {"a": 3.34, "c": 18.385}, "sites": [["Nb", "3a", 0, 0, 0], ["S", "3a", 0, 0, 0.2487], ["S", "3a", 0, 0, 0.4183]], "relaxed_in": "r²SCAN+rVV10", "starting_structure": "a calculated one from the Alexandria database"}, "values": {"sites": {"Nb": {"Vzz_1e21_V_per_m2": -7.92, "asymmetry": 0.09, "Vzz_axis": "along c", "isotope": "93Nb", "quadrupole_coupling_size_MHz": 61.3, "highest_NQR_line_MHz": 10.2}, "S1": {"Vzz_1e21_V_per_m2": -3.74, "asymmetry": 0.02, "isotope": "33S", "quadrupole_coupling_size_MHz": 6.28, "highest_NQR_line_MHz": 3.14}, "S2": {"Vzz_1e21_V_per_m2": -3.64, "asymmetry": 0.01, "isotope": "33S", "quadrupole_coupling_size_MHz": 6.1, "highest_NQR_line_MHz": 3.05}}}, "ground_state": {"method": "r²SCAN+rVV10", "program": "dft", "energy_above_hull_meV_per_atom": 0, "magnetic_order": "antiferromagnetic"}, "notes_on_the_results": {"notes": ["By Löwdin's projections, Nb's d orbitals hold 3.99 electrons, and dxy + dx²−y² − (dxz + dyz)/2 − dz² is −0.01, with z along the axis of Vzz. These counts move charge from anions to cations, so they compare only between sites with like neighbours, and to about 0.03 electron. A positive imbalance makes Vzz more positive, but uneven p orbitals, which aren't counted, often outweigh it.", "The gradients are those of the magnetic state, whose order, uneven filling of the orbitals or slight distortion can give a site a gradient or an asymmetry that the structure's symmetry forbids. Where it makes a site's atoms differ, the largest is given. Vzz runs from −7.92 to −7.23 at Nb, from −3.74 to −3.33 at S1 and from −3.64 to −3.35 at S2. An NQR line leaves out the hyperfine field of that order, which would split it.", "The remaining notes are on the crystal's structure and ground state.", "The crystal's relaxation began in space group Fmm2 with 3 atoms in the primitive cell, and didn't keep that symmetry, though it ended within 0.03 Å of some that it had lacked.", "Calculated moments can open a gap as narrow as this crystal's in one that is really a metal, as r²SCAN's do in TaSe₂, though a real gap may also be wider."]}, "run_times": {"this_property": ["r²SCAN+rVV10 single point with electric field gradients (12 atoms, 960 k-points, spin-polarised): 4.6 min on 16 vCPUs (AMD EPYC).", "r²SCAN+rVV10 single point (12 atoms, 960 k-points, spin-polarised): 4.9 min on 16 vCPUs (AMD EPYC).", "Together these used 2.5 vCPU-hours."]}}